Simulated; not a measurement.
{"step": "Al(N(CH3)2)2I* → Al(N(CH3)2)I* + N(CH3)2*", "face": "Al₃Ta(110)", "about": "Part of a network of reactions for the thermal atomic layer deposition of Al3Ta on itself. The slab was cut from the crystal at rev-vdW-DF2's lattice (a = 3.846, c = 8.550 Å), and is 8.1 Å thick, with its lowest 57% of atoms held and Al outermost. In rev-vdW-DF2 it had the lowest surface energy of 23 endings of 9 low-index faces that aren't polar, each in its smallest cell, at chemical potentials midway between those of the film's equilibria with its two neighbouring solids. In rev-vdW-DF2's tests of this slab with Cl, CO and an adatom, a finer k-mesh than the energies' moved an energy of adsorption by up to 0.01 eV (0.7%), a wider cell (where the site was the same) by 0.01 eV (0.6%), and more held layers by 0.04 eV (2.3%), where the percentages are of those energies' mean size.", "method": "Plane-wave PAW DFT in our DFT code. rev-vdW-DF2 made the structures and vibrations, from starts that learned potentials proposed, and r²SCAN+rVV10, optB88-vdW and RPBE are single points on those structures. optB88-vdW is close kin to rev-vdW-DF2, so their agreement shows little, and RPBE has no dispersion, so it binds large fragments too weakly. A star marks what is adsorbed. Each fragment is alone in its cell on a clean face, where a film that grows is crowded and rough. Energies are electronic, with no zero-point energy unless they say so. The slab is Al66Ta18, with its lowest 48 atoms held, in a cell of 1.40 nm² by 25 Å, with a dipole correction. Its k-mesh is 2×2 shifted for structures and 3×3 for energies, which are extrapolated from a Gaussian smearing of 0.2 eV. Each energy had a search for lower electronic states. rev-vdW-DF2's also tested for a magnet, and the other methods have spin only where it found one. Wavenumbers are with the slab held still, so by the reduced mass the stretch of a bond to one of its atoms is too low, by up to about half where that atom is much the lighter. Reactants and products are each at their lowest found, and apart, from runs that aren't among those timed here. Free molecules and solids were relaxed in rev-vdW-DF2 too, in cells and meshes of their own, and each method has one cutoff for them and the slab. Atoms count as bonded within 1.22 times the sum of their covalent radii plus 0.1 Å, and hollows of different stacking aren't told apart.", "search": "The learned potential PET-MAD began 18 scans and 40 guesses with the bonds half made, and refined the lowest, which it also tried at 24 other places. Another learned potential climbed from 32 copies of the lowest tops. DFT tried 2 of the lowest paths, and a lower one may exist. Moves between sites and conformers are taken to be faster than the step. One calculator jumped between all these structures, which is the likely cause of any warning on its trajectory's energy.", "known_errors": ["Against 15 barriers of small molecules on Ru, Rh, Ir and NiAl, derived from measurements (three are those of functionals that match molecular beams, one of them RPBE), the mean absolute error was 0.41 eV (46% of the mean size) in rev-vdW-DF2, 0.50 (55%) in r²SCAN+rVV10, 0.35 (39%) in optB88-vdW and 0.16 (18%) in RPBE. On average rev-vdW-DF2 put the 7 from the gas 0.56 eV (77%) too low, the 5 splittings on the surface 0.29 eV (31%) too low and the 3 recombinations 0.28 eV (22%) too high. In rev-vdW-DF2, 29 differences between them of over 0.2 eV (0.87 on average) were 58% off, and 86% had the right sign. So rev-vdW-DF2 missed our pass mark (0.2 eV and 25%, with differences under 50% off and 85% right in sign). RPBE met it. Trends between faces are barely tested. No measured case had a halogen, a precursor or a large ligand, or was on Mo or a silicide.", "In all 26 whole reactions that were checked against tabulated enthalpies (of metal halides, carbonyls and RuO₄), all four methods put the way from the gaseous precursor to the film too far uphill, by a mean 1.6 to 1.9 eV a molecule (47% to 57% of the mean size). Their spread doesn't show this error, and how it's shared among the steps is unknown.", "A random 162 steps were searched again on PET-MAD alone, about three times as hard and from another seed. In rev-vdW-DF2 its top was over 0.1 eV lower (about 14% of a typical barrier) in 24, and that much higher in 11. Only 10 of the lower ones were converged saddles that lead to the products, and those were at most 0.5 eV lower.", "As a test of the program alone, VASP made r²SCAN+rVV10 single points on the same structures for 1099 steps of smaller fragments without spin. Its barriers differed from our DFT code's by a mean 0.004 eV (0.6% of their mean size), and by at most 0.03."], "outcome": "The top is a saddle that was converged on DFT's forces, with a negative curvature along its mode. DFT relaxations from its two sides gave the structures before and after it. Those could stop at 0.05 eV/Å, so either may be a shelf and no true minimum.", "top_above_the_reactants_eV": {"rev-vdW-DF2": 0.95, "r²SCAN+rVV10": 1.04, "optB88-vdW": 0.97, "RPBE": 0.91, "range": "0.13 eV, 13% of their mean size (0.09 eV without RPBE)"}, "top_above_the_free_molecule_eV": {"rev-vdW-DF2": -2.26, "r²SCAN+rVV10": -2.37, "optB88-vdW": -2.26, "RPBE": -0.66, "range": "1.71 eV, 91% of their mean size (0.11 eV without RPBE)", "signs": "agree"}, "reaction_energy_eV": {"rev-vdW-DF2": 0.33, "r²SCAN+rVV10": 0.39, "optB88-vdW": 0.36, "RPBE": 0.09, "range": "0.30 eV, 103% of their mean size (0.06 eV without RPBE)", "signs": "agree"}, "rates": {"about": "By transition-state theory, at kT/h over the highest in free energy of the top and the two sides, with no tunnelling, diffusion or count of equivalent paths. Where two fragments meet, a constant is per site, and is to be multiplied by both coverages. The adsorbate's atoms vibrate harmonically on a rigid slab, with imaginary modes and those under 50 cm⁻¹ raised to that, which understates the entropy of what is loosely bound.", "°C": [200, 300, 400], "forward": {"rev-vdW-DF2_zero_point_change_to_the_top_eV": -0.05, "rev-vdW-DF2_prefactor_over_the_top_at_300_°C_per_s": "1.2e+13", "log10_rate_constant_per_s": {"rev-vdW-DF2": [3.3, 5.1, 6.3], "r²SCAN+rVV10": [2.5, 4.4, 5.7], "optB88-vdW": [3.1, 4.9, 6.2], "RPBE": [3.8, 5.4, 6.6], "range": [1.3, 1.0, 0.9], "range_without_RPBE": [0.8, 0.7, 0.6]}}, "backward": {"rev-vdW-DF2_zero_point_change_to_the_top_eV": -0.01, "rev-vdW-DF2_prefactor_over_the_top_at_300_°C_per_s": "2.0e+12", "log10_rate_constant_per_s": {"rev-vdW-DF2": [5.8, 6.9, 7.7], "r²SCAN+rVV10": [5.5, 6.7, 7.6], "optB88-vdW": [5.9, 7.1, 7.8], "RPBE": [3.7, 5.2, 6.3], "range": [2.2, 1.9, 1.5], "range_without_RPBE": [0.4, 0.4, 0.2]}}, "from_the_gas": {"about": "Of an ideal gas that is trapped at every collision, and then either leaves or takes this step, on 15 sites a nm².", "collisions_per_site_and_s_at_10_Pa": [5200.0, 4700.0, 4400.0], "log10_chance_per_collision": {"rev-vdW-DF2": [0.0, 0.0, 0.0], "r²SCAN+rVV10": [0.0, 0.0, 0.0], "optB88-vdW": [0.0, 0.0, 0.0], "RPBE": [-0.7, -1.6, -2.3], "range": [0.7, 1.6, 2.3], "range_without_RPBE": [0.0, 0.0, 0.0]}}}, "in_rev-vdW-DF2": {"apart": {"Al(N(CH3)2)2I*": "Al to 4 Al and 1 Ta; N to 1 Al (×2)", "Al(N(CH3)2)I*": "Al to 4 Al and 1 Ta; N to 1 Al", "N(CH3)2*": "N to 2 Al"}, "along_the_path": {"before": {"eV_against_the_top_on_the_structures_mesh": -0.66, "parting_Al1–N15_Å": 1.98, "bonded": "Al to 2 Al and 1 Ta; N to 1 Al (×2)"}, "top": {"eV_against_the_top_on_the_structures_mesh": 0.0, "parting_Al1–N15_Å": 2.91, "bonded": "Al to 4 Al and 1 Ta; N to 1 Al (×2)"}, "after": {"eV_against_the_top_on_the_structures_mesh": -0.5, "parting_Al1–N15_Å": 3.79, "bonded": "Al to 4 Al and 1 Ta; N to 1 Al; N to 2 Al"}}, "at_the_top": {"bonds_to_the_slab_Å": {"Al1–Ta(s)": [2.65], "Al1–Al(s)": [2.72, 2.83, 3.02, 3.17], "N6–Al(s)": [2.04], "N15–Al(s)": [1.93]}, "own_bonds_Å": {"Al1–N6": 1.96, "C2–N6": 1.48, "N6–C7": 1.48, "C11–N15": 1.47, "N15–C16": 1.46, "Al1–I20": 2.61}, "bader_charge_e": -1.19, "bader_charges_e": {"Al1": 1.23, "C2": 0.3, "N6": -1.51, "C7": 0.28, "C11": 0.31, "N15": -1.39, "C16": 0.31, "I20": -0.7}, "work_function_eV": {"clean": 4.01, "with_it": 3.74}, "d_band_centre_of_the_bonded_atoms_when_clean_eV": 0.47, "largest_move_of_a_slab_atom_Å": 0.18, "wavenumbers_cm-1": "174i 25 30 74 86 102 129 141 168 174 199 204 227 242 260 267 282 288 320 345 361 439 474 514 892 907 1020 1030 1069 1070 1094 1110 1116 1133 1206 1209 1383 1385 1403 1407 1411 1411 1424 1433 1434 1443 1450 1459 2844 2858 2875 2901 2903 2910 2941 2954 2970 2976 2981 3044", "structure_Å": "Al1 0.00 0.00 1.43; C2 0.78 -2.48 2.98; H3 1.61 -3.19 3.13; H4 0.48 -2.08 3.96; H5 -0.06 -3.02 2.53; N6 1.22 -1.39 2.08; C7 2.45 -0.79 2.64; H8 3.26 -1.55 2.69; H9 2.27 -0.42 3.66; H10 2.81 0.05 2.02; C11 -2.56 -2.84 2.76; H12 -3.64 -3.00 2.95; H13 -2.08 -2.72 3.75; H14 -2.17 -3.75 2.28; N15 -2.34 -1.66 1.92; C16 -2.98 -0.50 2.54; H17 -2.85 0.40 1.92; H18 -2.57 -0.29 3.54; H19 -4.07 -0.66 2.65; I20 -0.15 1.81 3.30; Ta(s) -0.17 0.19 -1.20; Al(s) 1.31 -1.99 0.13; Al(s) -1.55 2.36 -0.02; Al(s) -1.62 -1.93 0.15; Al(s) 1.23 2.36 -0.01"}}, "notes": ["No barrier was sought between the gas and its adsorbed state."], "run_times": ["a search for a fragment's poses with the learned potential PET-MAD (104 atoms): 599 s on 16 vCPUs (AMD EPYC).", "a search for a step's saddles with the learned potential PET-MAD (104 atoms): 1,065 s on 16 vCPUs (AMD EPYC).", "rev-vdW-DF2 search for a saddle and its ends in our DFT code, with the learned potential PET-MAD choosing the steps (104 atoms): 1,604 s on 16 vCPUs (Intel Xeon).", "rev-vdW-DF2 relaxation of a slab in our DFT code (84 atoms): 35 s on 16 vCPUs (AMD EPYC).", "rev-vdW-DF2 single point on a slab in our DFT code, with a search for lower electronic states, 3 runs (84 to 104 atoms): 18 to 276 s each on 16 vCPUs (AMD EPYC).", "r²SCAN+rVV10 single point on a slab in our DFT code, with a search for lower electronic states, 2 runs (84 to 104 atoms): 126 to 513 s each on 16 vCPUs (AMD EPYC, Intel Xeon).", "optB88-vdW single point on a slab in our DFT code, with a search for lower electronic states, 2 runs (84 to 104 atoms): 29 to 112 s each on 16 vCPUs (AMD EPYC).", "RPBE single point on a slab in our DFT code, with a search for lower electronic states, 2 runs (84 to 104 atoms): 28 to 92 s each on 16 vCPUs (AMD EPYC, Intel Xeon).", "searches for saddles and their ends with a learned potential, and not DFT (104 atoms): 35 s on one shared H100.", "rev-vdW-DF2 force constants of an adsorbate by finite differences in our DFT code, 4 runs (104 atoms): 489 to 1,002 s each on 16 vCPUs (AMD EPYC, Intel Xeon)."]}